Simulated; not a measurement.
{"formula": "Y2NbRu5Si2", "space_group": "P4/mbm", "property": "orbital make-up of the electronic states", "method": {"name": "r²SCAN, with Löwdin's projections of the states", "program": "our DFT code", "known_error": "In our tests on 61 crystals, our DFT code and VASP agreed within 0.05 eV on a centre and 1 point on a share nine times in ten, but another choice of orbitals often changes a share by 10 to 60% of itself, and typically moves a centre by 0.1 eV, or by 0.3 for an early metal's d and 0.7 for a metal's p."}, "notes": ["Our DFT code projects the states on free atoms' orbitals, made orthogonal by Löwdin's method, and our own script averages over energy, so counts and shares are approximate.", "A shell's centre is the mean energy of the middle 80% of its filled states, over all its element's atoms, and its marks are the means around their 10% and 90% points. Its count includes its share of the bonds, so a formally empty shell has one too.", "Energies are from the Fermi level, and states are counted down to −12 eV, or −17 for Y 4d, Nb 4d and Si 3p. A shell may have gaps between its marks, so its centre is a mean and needn't be a level. Weight in a distant band can pull a mark far out, and the centre too.", "Densities of states are of both spins, and are converged to about 5%, except beside narrow peaks and in dips. Those at the Fermi level are averaged over about 0.1 eV, so beside a steep edge they take in its tail.", "The rest of the states lies in shells that aren't named, such as most elements' outer s, or in no orbital, as between the atoms. Most metals' empty p shells aren't projected on, so their neighbours' counts and shares take in part of that weight.", "The d shell of Y is wide enough to take in part of the neighbours' states, so its weight in the filled states and at the Fermi level can be too high."], "structure": {"cell": {"a": 10.021, "c": 3.218}, "sites": [["Y", "4g", 0.1734, 0.6734, 0], ["Nb", "2a", 0, 0, 0], ["Ru", "2c", 0, 0.5, 0.5], ["Ru", "8j", 0.0679, 0.2084, 0.5], ["Si", "4g", 0.3742, 0.8742, 0]], "relaxed_in": "r²SCAN", "starting_structure": "a calculated one from the Alexandria database"}, "values": {"filled_shells": {"Y 4d": {"electrons_per_atom": 2.1, "centre_eV": -2.37, "lower_mark_eV": -5.8, "upper_mark_eV": -0.6}, "Nb 4d": {"electrons_per_atom": 3.9, "centre_eV": -2.57, "lower_mark_eV": -4.1, "upper_mark_eV": -0.9}, "Ru 4d": {"electrons_per_atom": 7.4, "centre_eV": -2.34, "lower_mark_eV": -4.5, "upper_mark_eV": -0.7}, "Si 3p": {"electrons_per_atom": 2.6, "centre_eV": -4.07, "lower_mark_eV": -5.7, "upper_mark_eV": -1.3}}, "states_at_the_fermi_level_per_eV_per_atom": 0.28, "mean_states_per_eV_per_atom_in_ranges_from_the_fermi_level": {"−1.5 to 0 eV": 0.99, "−0.3 to 0 eV": 0.53, "0 to 0.3 eV": 0.18, "0 to 1.5 eV": 0.4}, "shares_at_the_fermi_level_percent": {"Ru 4d": 43, "Y 4d": 14, "Si 3p": 13, "Nb 4d": 8, "the rest": 22}, "states_at_the_fermi_level_per_eV_per_atom_of_its_element": {"Y 4d": 0.2, "Nb 4d": 0.23, "Ru 4d": 0.25, "Si 3p": 0.18}}, "ground_state": {"method": "r²SCAN", "program": "our DFT code", "energy_above_hull_meV_per_atom": 0, "magnetic_order": "none"}, "notes_on_the_results": {"notes": ["Within 1.5 eV of the Fermi level the density of states, per eV and atom and averaged over about 0.1 eV, is highest (1.55) at the lower end of that range. Within 1.5 eV of the Fermi level it is lowest (0.11) at +0.70 eV."]}, "run_times": {"this_property": ["Our DFT code, r²SCAN single point with density of states (20 atoms, 176 k-points, 980-point k-mesh for the density of states): 48 s on 16 vCPUs (Intel Xeon)."]}}